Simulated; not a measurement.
{"material": "amorphous Ge₄₇S₂₉Te₂₄", "nominal_atomic_percent": {"Ge": 47.0, "S": 29.0, "Te": 24.0}, "how_its_cells_were_made": "A learned potential (a NEP) cooled 6 melts of about 100 atoms (starting temperature 1200 K) at 0.7 to 2.1 K/ps, under 0.3 GPa, and another, PET-MAD, annealed them. VASP, in r²SCAN+rVV10 without spin, then relaxed each glass's atoms and volume at 0 K. The melts were cooled under a load, which was chosen to bring six trial glasses near their measured densities. So fast a quench leaves more disorder than a real glass has, and the composition may really crystallise or unmix.", "cell": "Number 3 of 6. One cell's values scatter about the glass's.", "atoms_in_the_cell": {"Ge": 47, "S": 29, "Te": 24}, "structure": {"method": "A learned potential's quench, last relaxed in r²SCAN+rVV10 by our DFT code.", "cubic_cell_side_angstrom": 13.956, "positions_angstrom": {"Ge": [[3.79, 3.51, 11.16], [13.56, 9.02, 8.43], [4.49, 13.4, 10.66], [12.67, 9.49, 12.4], [6.62, 7.27, 5.93], [9.95, 11.06, 5.23], [1.3, 12.11, 8.36], [1.71, 5.88, 3.19], [6.52, 9.64, 12.55], [1.09, 3.48, 3.28], [12.51, 5.76, 12.59], [11.98, 12.69, 4.96], [10.33, 7.68, 3.94], [10.44, 7.96, 9.46], [8.42, 5.51, 5.1], [13.32, 7.0, 1.12], [0.12, 3.82, 13.67], [7.17, 13.87, 6.58], [10.94, 0.97, 11.8], [11.76, 6.07, 8.51], [9.07, 11.63, 0.19], [11.61, 5.3, 4.17], [3.76, 10.59, 5.31], [13.53, 0.34, 2.07], [4.71, 8.79, 6.74], [4.31, 10.79, 12.84], [5.94, 11.77, 9.22], [4.06, 7.29, 0.71], [7.04, 3.12, 7.64], [6.59, 0.61, 11.63], [12.5, 4.46, 10.29], [7.41, 13.61, 13.77], [6.53, 7.15, 12.07], [0.63, 0.82, 5.62], [2.69, 11.45, 10.9], [11.68, 11.0, 2.04], [2.7, 11.1, 2.34], [5.84, 8.98, 2.33], [3.41, 6.05, 5.04], [9.78, 5.59, 1.1], [12.65, 11.99, 12.48], [7.44, 6.11, 9.99], [5.94, 3.27, 0.37], [0.89, 1.02, 11.92], [8.88, 2.8, 9.3], [8.65, 1.47, 4.45], [1.2, 1.32, 9.4]], "S": [[3.17, 9.56, 0.48], [1.13, 10.08, 7.28], [13.27, 3.54, 1.92], [7.43, 9.78, 0.67], [2.29, 9.53, 4.01], [6.94, 11.72, 7.19], [10.65, 7.61, 1.59], [6.62, 0.32, 4.5], [3.54, 1.4, 9.84], [7.23, 3.5, 5.43], [11.52, 12.85, 0.2], [8.32, 7.8, 8.77], [13.01, 1.82, 12.96], [12.13, 13.2, 10.72], [9.27, 0.57, 6.62], [11.57, 9.53, 4.42], [13.5, 12.09, 3.24], [13.58, 9.24, 0.47], [13.36, 7.1, 7.31], [10.89, 4.39, 13.58], [2.99, 7.3, 6.82], [9.0, 4.64, 10.64], [2.02, 6.15, 0.98], [5.84, 1.26, 7.81], [9.66, 4.38, 3.01], [5.36, 6.44, 4.11], [13.87, 7.19, 3.41], [8.4, 0.79, 10.22], [6.03, 2.83, 11.96]], "Te": [[10.51, 4.6, 6.68], [3.09, 12.88, 6.49], [3.39, 3.57, 5.91], [5.51, 5.02, 8.59], [12.13, 1.3, 4.28], [1.06, 4.06, 9.65], [1.23, 12.58, 13.1], [2.49, 2.5, 13.46], [11.45, 2.22, 9.25], [8.04, 1.82, 1.11], [2.14, 1.08, 3.1], [7.94, 11.21, 11.01], [4.01, 6.6, 12.03], [10.41, 8.09, 12.12], [0.55, 8.51, 10.84], [4.83, 13.05, 0.24], [12.93, 13.19, 7.38], [4.68, 9.42, 9.28], [7.23, 5.88, 0.46], [0.61, 3.7, 5.96], [5.27, 11.48, 3.35], [7.9, 8.99, 4.25], [11.28, 10.26, 8.59], [9.39, 12.43, 2.83]]}}, "density": {"method": "The volume that VASP's r²SCAN+rVV10 gave after the learned potential's quench.", "known_error": "It was about 4% under the measured density in 32 chalcogenide glasses and films.", "g_per_cm3": 4.52}, "thermal_conductivity": {"method": "Calculated by the harmonic theory of Allen and Feldman, in r²SCAN+rVV10 without spin, by our plane-wave PAW DFT code. That relaxed the cell's atoms again at its volume, to 0.003 eV/Å, and found its force constants by perturbation theory, at 300 eV and Γ. They were interpolated to 4×4×4 wavevectors, with the long-ranged forces of the Born charges. A mode's diffusivity sums its couplings to the others by the heat flux, and we gave that sum's delta function a Gaussian's standard deviation of 0.45 meV, which is four spacings of the lower half of the modes. The modes have Bose–Einstein statistics, and the structure is frozen at every temperature. Anharmonicity, the long free paths of sound waves, any electrons' heat and a film's interfaces are left out.", "known_error": "It usually reads low, and it failed its check on changes. For about 35 chalcogenide glasses and films at room temperature, it gave a median of about 0.75 of the measured value, and 0.6 to 1.15 for eight in ten. Most bulk selenides read about 0.7, as did Ge₂Sb₂Te₅, the best-measured film, while one laboratory's films and two Te-rich glasses mostly read high. It followed the changes among bulk Ge–Ga–Se glasses, but among like tellurides it did worse than assuming none. Other temperatures are unchecked, and many such glasses soften or crystallise below 600 K.", "at_300_k_w_per_m_k": 0.193, "along_x_y_and_z_at_300_k_w_per_m_k": [0.181, 0.214, 0.185], "by_temperature_w_per_m_k": {"100 K": 0.169, "150 K": 0.183, "200 K": 0.189, "250 K": 0.192, "300 K": 0.193, "400 K": 0.195, "500 K": 0.196, "600 K": 0.197}}, "dielectric_response": {"method": "Perturbation theory in r²SCAN+rVV10 by our DFT code, on one shifted k-point, with the ions' part from the harmonic modes at Γ. One soft mode can dominate that part in a cell.", "known_error": "These weren't checked against measurements, and defect levels in a quenched cell's gap can inflate them. In 99 chalcogenide cells the electronic constant was a median 6% above that of a method in VASP, and the static one 9%. In this cell, the program warned that the k-points may be too few for this response.", "electronic_dielectric_constant": 13.1, "static_dielectric_constant": 24.3, "mean_born_charges_e": {"Ge": 2.27, "S": -2.29, "Te": -1.69}}, "notes_on_the_results": {"remarks": ["1 of the 6 melts showed Bragg peaks at first, and ended amorphous only when cooled again, faster."]}, "run_times": ["r²SCAN+rVV10 relaxation, perturbation theory with a field and Allen–Feldman sums in our DFT code (100 atoms): 971 s on 16 vCPUs (AMD EPYC)."]}